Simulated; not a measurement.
{"formula": "Bi3O4At", "space_group": "P4/mmm", "property": "refractive index and optical absorption", "method": {"name": "r²SCAN by independent particles, moved to HSE06's gap, without excitons, local fields, phonons or spin–orbit coupling", "program": "dft", "known_error": "In our test on PbTe, whose gap spin–orbit coupling nearly closes, this method falsely made it a solar cell of 28% efficiency."}, "notes": ["If p, d or f levels of Bi and At form a band edge, spin–orbit coupling mixes them, which can shrink the spread between polarisations.", "The onsets share the error of HSE06's gap. In our tests on 56 compounds of Tl, Pb or Bi, HSE06 without spin–orbit coupling missed the measured gap by 0.5 eV on average, and was usually too wide.", "The remaining notes are on the crystal's structure and ground state.", "Nearly all the compounds of At from which the hull is built are copies of like elements' compounds, so a missing competing phase is likelier than usual.", "Spin–orbit coupling, left out unless a result names it, is strong in At. In our r²SCAN tests it raised four astatides' formation energies by 0.2 eV per At atom, lowered KAtF₄'s by as much, and narrowed the astatides' gaps by up to 0.9 eV.", "The ground state's two gaps alone don't show whether spin–orbit coupling has inverted the bands.", "With spin–orbit coupling a gap in r²SCAN is usually too narrow, unless the bands are inverted, so it needn't be nearer the real one than the gap without."], "caution": "Some of these results are doubtful; see the notes after them.", "structure": {"cell": {"a": 3.994, "c": 9.909}, "sites": [["Bi", "1a", 0, 0, 0], ["Bi", "2h", 0.5, 0.5, 0.2546], ["O", "4i", 0, 0.5, 0.1484], ["At", "1b", 0, 0, 0.5]], "relaxed_in": "r²SCAN", "starting_structure": "a guess, made by putting other elements into another crystal's structure, with its cell estimated from like compounds, by learned potentials and a fit to DFT's volumes"}, "values": {"refractive_index_at_long_wavelengths": 2.66, "electronic_permittivity": 7.08, "refractive_index_at_589_nm": 2.97, "refractive_index_at_589_nm_by_polarisation": {"across c": 3.09, "along c": 2.74}, "birefringence_at_long_wavelengths": 0.176, "birefringence_at_589_nm": 0.356, "abbe_number": null, "onset_of_direct_absorption_at_1_per_μm_eV": 1.86, "onset_above_band_gap_eV": 0.62, "onset_of_direct_absorption_at_10_per_μm_eV": 3.24, "direct_absorption_at_589_nm_per_μm": 4.8, "efficiency_of_an_ideal_solar_cell_0.5_μm_thick_by_direct_absorption_percent": 15.2}, "ground_state": {"method": "r²SCAN", "program": "dft", "energy_above_hull_meV_per_atom": 26, "magnetic_order": "none"}, "notes_on_the_results": {"notes": ["Spin–orbit coupling takes much of HSE06's least direct gap, so this spectrum, which lacks it, may be far from the real one.", "Every transition is moved up by 0.35 eV, which makes the least direct gap 1.85 eV, as in HSE06. The band gap in HSE06 is 1.25 eV, and without phonons nothing is absorbed between the two.", "The transition across r²SCAN's least direct gap, at Γ, is allowed: its Kane energy 2|p|²/m is 5.51 eV, as a mean over polarisations (8.3 across c and 0.00 along c). That is summed over the 2 transitions within about 0.03 eV of the lowest.", "Some polarisation reaches 1 per μm at 1.85 eV, and at 2.85 eV all of them do, a spread of 1.00 eV. By axis, it is first reached at 1.85 eV across c and 2.85 eV along c.", "Up to 9 eV, the mean ε₂, smoothed by 0.1 eV, has peaks of 1.4 at 2.2 eV, 11 at 6.0 eV and 7.4 at 7.7 eV.", "Light of 589 nm lies above the direct gap, so the index there is the real part of a complex one, which we haven't tested and which can change fast with the wavelength. The mean index doesn't rise from 656 nm to 486, where it is 3.00 and 2.91, so it has no Abbe number.", "Sunlight (AM1.5G) offers 37.7 mA/cm² above the band gap of 1.25 eV, of which a film 500 nm thick on a mirror, with no reflection at its front, absorbs 17.7 by direct transitions. With only the radiative loss of a perfect absorber with that gap, a film's efficiency would be 15.2%. With so indirect a gap a real film also absorbs with a phonon's help, as silicon does, and could be far more efficient.", "Spin–orbit coupling, which is left out, narrows the least direct gap by 1.18 eV, and may move the onsets by as much. The absorption at 589 nm could then be much stronger. A solar cell's efficiency could be far from this one.", "Spin–orbit coupling may invert these bands, which would make this spectrum's edge false.", "The remaining notes are on the crystal's structure and ground state.", "Another structure of this formula, one built by analogy with a form of Bi₃O₄I, in space group Pnna, lies 7 meV per atom below the crystal.", "At its size, the gap in r²SCAN is typically 20 to 40% too narrow, by our tests, and can be under half the real one."]}, "run_times": {"this_property": ["HSE06 single point with band energies (8 atoms, 147 k-points, bands at 3 k-points): 15 s on 16 vCPUs (AMD EPYC).", "r²SCAN single point with independent-particle optics, 2 runs (8 atoms, 196 k-points): 7 s (1 k-point for the optics, 12 empty bands) and 87 s (32 empty bands, k·p interpolation between the k-points) on 4 vCPUs (AMD EPYC).", "Together these used 10 vCPU-minutes."]}}